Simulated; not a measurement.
{"material": "ZrO2 with La on 6.25% of the cation sites and Ta on 6.25% of the cation sites, stress-free", "wanted": "its permittivity, stiffness and piezoelectric constants", "series": ["Fluorite oxides with 2 La on cation sites and 2 Ta on cation sites, in a cell of 32 formula units, stress-free: the host changes", "ZrO2 with 2 X on cation sites and 2 Ta on cation sites, in a cell of 32 formula units, stress-free: the element X changes", "ZrO2 with 2 La on cation sites and 2 X on cation sites, in a cell of 32 formula units, stress-free: the element X changes", "ZrO2 with n La on cation sites and n Ta on cation sites, in a cell of 32 formula units, stress-free: the number n changes"], "method": "Plane-wave PAW DFT in our DFT code, at 0 K, in a neutral periodic cell of 32 formula units, Zr28La2Ta2O64, with a smooth cutoff centred at 570 eV (510 in HSE06). Structures were searched with the learned potential PET-MAD, and relaxed on the forces of r²SCAN+rVV10. The cations are in one fixed quasi-random arrangement. The search for the tetragonal phase leans against forms in which Hf and Zr lose their eighth bond, so such a form can lie lower. The cell's edges are relaxed and its angles held, but for the monoclinic one. Values in r²SCAN, PBEsol, LDA and HSE06 are each relaxed again in that functional, on its own lattice. Gaps are between the last filled and the first empty level on four k-points that include Γ, after a search for lower electronic states. Optical permittivities and Born charges are by perturbation theory, on k-points that our DFT code refines. The ions' harmonic response, the stiffness and the Berry phases are by finite differences on the k-point (¼, ¼, ¼), and in HSE06 on those four points.", "definitions": "Permittivities are relative and at fixed strain, stiffnesses are at fixed field, and piezoelectric constants are the proper ones. All are those of one domain, with no part from moving walls, hopping defects or a change of phase. Axes 1, 2 and 3 are x, y and z, which lie along or near each cell's a, b and c. In the polar phase a is the long axis, and c points along the polarisation as counted from the fluorite structure. The tetragonal phase has a cell like the fluorite's, and its fourfold axis is that of its largest shift, which is usually a. d33f is along c, with the plane across it clamped. A mean is a third of the trace. The effective polar frequency is that at which one vibration with all the Born charges' strength would give the ions' part of the permittivity. The shifts are means along axis 3, for a field or a strain along it, and linearity is tested only there. Coordinations are Hoppe's effective ones.", "known_errors": ["Mean errors of r²SCAN+rVV10 against measurements at room temperature, with marks that were set beforehand: monoclinic and polar fluorites' static permittivity, 17% on 4 values (mark 25%); bulk yttria-stabilised zirconia's static permittivity, 21% on 4 values (mark 20%) and 44% on 1 change with doping, which misses; doped tetragonal and cubic films' static permittivity, 41% on 6 values (mark 25%), which misses; yttria-stabilised zirconia's optical permittivity, 9% on 1 value (mark 10%).", "For HfO2 and its alloys alone, the sizes were off by these amounts: static permittivity −31 to +145% (8 values).", "For ZrO2 and its alloys alone, the sizes were off by these amounts: static permittivity −11 to +27% (6 values); optical permittivity +9% (1 value).", "Laboratories differ by up to about half on these permittivities. Stiffnesses, piezoelectric constants, strained films and uncompensated vacancies weren't checked against measurements.", "Against denser k-meshes, in one or two doped cells, the semilocal permittivities, stiffnesses and e33 moved by 0.2% at most, and the shears' e by under 2%, but the one k-point splits tetragonal HfO2's two equal principal values by up to 6%.", "In 16 polar cells VASP, along our DFT code's patterns of shifts, differed on average by 2.9% in the ions' part of ε33, 3.7% in e33 and 0.6% in C33.", "In 3 doped hafnias, the standard deviation between two or three quasi-random arrangements was 0 to 2% in the monoclinic phase's mean static permittivity, 1 to 5% in the polar one's, 18 to 39% in the tetragonal one's and 7 to 43% in e33.", "In 5 doped zirconias, the standard deviation between two or three quasi-random arrangements was 0 to 1% in the monoclinic phase's mean static permittivity, 1 to 10% in the polar one's, 2 to 7% in the tetragonal one's and 3 to 32% in e33."], "phases": {"polar orthorhombic (Pca2₁)": {"mean_static_permittivity": {"r²SCAN+rVV10": 26.9, "r²SCAN": 28.0, "PBEsol": 28.3, "LDA": 26.3, "HSE06": 26.9}, "static_permittivity_11_22_33": {"r²SCAN+rVV10": [22.7, 29.1, 28.9], "r²SCAN": [23.2, 30.6, 30.1], "PBEsol": [24.0, 31.2, 29.6], "LDA": [22.5, 28.7, 27.6], "HSE06": [22.2, 29.4, 28.9]}, "mean_optical_permittivity": {"r²SCAN+rVV10": 5.07, "r²SCAN": 5.05, "PBEsol": 5.54, "LDA": 5.52, "HSE06": 4.69}, "e33_C_per_m2": {"r²SCAN+rVV10": -1.92, "r²SCAN": -1.72, "PBEsol": -1.76, "LDA": -2.0, "HSE06": -1.59}, "e31_C_per_m2": {"r²SCAN+rVV10": -1.96, "r²SCAN": -2.32, "PBEsol": -1.77, "LDA": -1.35, "HSE06": -2.4}, "e32_C_per_m2": {"r²SCAN+rVV10": -1.88, "r²SCAN": -1.89, "PBEsol": -1.72, "LDA": -1.63, "HSE06": -1.78}, "e15_C_per_m2": {"r²SCAN+rVV10": -0.27, "r²SCAN": -0.34, "PBEsol": -0.26, "LDA": -0.17, "HSE06": -0.37}, "e24_C_per_m2": {"r²SCAN+rVV10": 0.77, "r²SCAN": 0.77, "PBEsol": 0.82, "LDA": 0.83, "HSE06": 0.67}, "d33_pm_per_V": {"r²SCAN+rVV10": -3.6, "r²SCAN": -2.6, "PBEsol": -3.3, "LDA": -4.6, "HSE06": -2.1}, "d31_pm_per_V": {"r²SCAN+rVV10": -3.6, "r²SCAN": -5.7, "PBEsol": -3.2, "LDA": -1.1, "HSE06": -6.4}, "d32_pm_per_V": {"r²SCAN+rVV10": -2.4, "r²SCAN": -2.3, "PBEsol": -2.3, "LDA": -2.1, "HSE06": -1.9}, "d15_pm_per_V": {"r²SCAN+rVV10": -3.3, "r²SCAN": -4.5, "PBEsol": -3.4, "LDA": -2.0, "HSE06": -4.9}, "d24_pm_per_V": {"r²SCAN+rVV10": 9.4, "r²SCAN": 9.6, "PBEsol": 10.7, "LDA": 10.2, "HSE06": 8.0}, "d33f_pm_per_V": {"r²SCAN+rVV10": -5.57, "r²SCAN": -4.89, "PBEsol": -5.19, "LDA": -5.8, "HSE06": -4.3}, "C11_C22_C33_GPa": {"r²SCAN+rVV10": [342, 374, 351], "r²SCAN": [313, 371, 357], "PBEsol": [335, 364, 344], "LDA": [375, 384, 352], "HSE06": [308, 385, 375]}, "C23_C13_C12_GPa": {"r²SCAN+rVV10": [126, 104, 138], "r²SCAN": [125, 95, 124], "PBEsol": [127, 107, 139], "LDA": [135, 125, 160], "HSE06": [130, 92, 122]}, "C44_C55_C66_GPa": {"r²SCAN+rVV10": [83, 81, 116], "r²SCAN": [81, 74, 110], "PBEsol": [78, 76, 111], "LDA": [83, 85, 121], "HSE06": [84, 73, 110]}, "Hill_bulk_and_shear_moduli_GPa": {"r²SCAN+rVV10": [200, 101], "r²SCAN": [191, 97], "PBEsol": [198, 96], "LDA": [216, 102], "HSE06": [193, 99]}, "gap_eV": {"r²SCAN+rVV10": 4.11, "r²SCAN": 4.12, "PBEsol": 3.6, "LDA": 3.59, "HSE06": 5.27}, "lattice_constants_A": {"r²SCAN+rVV10": [5.29, 5.097, 5.114], "r²SCAN": [5.309, 5.108, 5.13], "PBEsol": [5.276, 5.086, 5.103], "LDA": [5.23, 5.052, 5.063], "HSE06": [5.293, 5.093, 5.116]}, "what_explains_them_in_r²SCAN+rVV10": {"volume_per_cation_site_A3": 34.48, "density_g_per_cm3": 6.349, "by_element": {"La": {"coordination": 6.8, "bond_A": 2.374, "bader_charge_e": 2.15, "mean_born_charge_e": 4.36, "shift_against_O_pm_per_MV_per_cm": 1.26, "shift_against_O_pm_per_percent_of_strain": -2.56}, "Zr": {"coordination": 6.7, "bond_A": 2.148, "bader_charge_e": 2.69, "mean_born_charge_e": 5.39, "shift_against_O_pm_per_MV_per_cm": 1.0, "shift_against_O_pm_per_percent_of_strain": -1.31}, "Ta": {"coordination": 6.4, "bond_A": 2.043, "bader_charge_e": 3.03, "mean_born_charge_e": 6.29, "shift_against_O_pm_per_MV_per_cm": 0.87, "shift_against_O_pm_per_percent_of_strain": -1.26}, "O": {"coordination": 3.3, "bond_A": 2.144, "bader_charge_e": -1.34, "mean_born_charge_e": -2.69}}, "largest_shear_stress_that_the_held_shape_leaves_GPa": 0.8, "anions'_mean_polar_shift_A": 0.282, "effective_polar_frequency_per_cm": 290, "ions'_part_of_the_permittivity_33": {"linear": 23.9, "between fields of ±1 MV/cm": 23.9}, "with_the_ions_clamped": {"e33_C_per_m2": 0.65, "C33_GPa": 417}, "ions'_part_of_e33_C_per_m2": {"linear": -2.57, "between strains of ±0.5%": -2.57}}}, "tetragonal (P4₂/nmc)": {"mean_static_permittivity": {"r²SCAN+rVV10": 47.9, "r²SCAN": 65.9, "PBEsol": 49.8, "LDA": 45.2, "HSE06": 49.6}, "static_permittivity's_principal_values": {"r²SCAN+rVV10": [21.7, 56.8, 65.2], "r²SCAN": [20.6, 62.1, 115.0], "PBEsol": [23.4, 57.0, 68.8], "LDA": [25.1, 44.3, 66.0], "HSE06": [20.4, 58.8, 69.5]}, "mean_optical_permittivity": {"r²SCAN+rVV10": 5.09, "r²SCAN": 5.04, "PBEsol": 5.57, "LDA": 5.58, "HSE06": 4.69}, "Hill_bulk_and_shear_moduli_GPa": {"r²SCAN+rVV10": [180, 60]}, "gap_eV": {"r²SCAN+rVV10": 4.32, "r²SCAN": 4.4, "PBEsol": 3.81, "LDA": 3.79, "HSE06": 5.61}, "lattice_constants_A": {"r²SCAN+rVV10": [5.233, 5.125, 5.112], "r²SCAN": [5.275, 5.131, 5.126], "PBEsol": [5.207, 5.115, 5.098], "LDA": [5.132, 5.083, 5.058], "HSE06": [5.272, 5.112, 5.115]}, "share_of_Hf_and_Zr_with_eight_bonds_of_those_that_vacancies_allow": {"r²SCAN+rVV10": 0.96, "r²SCAN": 0.96, "PBEsol": 0.96, "LDA": 1.0, "HSE06": 0.82}, "what_explains_them_in_r²SCAN+rVV10": {"volume_per_cation_site_A3": 34.28, "density_g_per_cm3": 6.385, "by_element": {"La": {"coordination": 7.8, "bond_A": 2.413, "bader_charge_e": 2.16, "mean_born_charge_e": 4.28, "shift_against_O_pm_per_MV_per_cm": 2.77}, "Zr": {"coordination": 6.6, "bond_A": 2.152, "bader_charge_e": 2.7, "mean_born_charge_e": 5.45, "shift_against_O_pm_per_MV_per_cm": 2.6}, "Ta": {"coordination": 4.8, "bond_A": 1.95, "bader_charge_e": 2.99, "mean_born_charge_e": 6.12, "shift_against_O_pm_per_MV_per_cm": 4.13}, "O": {"coordination": 3.2, "bond_A": 2.146, "bader_charge_e": -1.34, "mean_born_charge_e": -2.71}}, "anions'_mean_tetragonal_shift_along_a_b_c_A": [0.26, 0.1, 0.03], "effective_polar_frequency_per_cm": 208, "ions'_part_of_the_permittivity_33": {"linear": 59.8, "between fields of ±1 MV/cm": 65.0}}}, "monoclinic (P2₁/c)": {"mean_static_permittivity": {"r²SCAN+rVV10": 21.3, "r²SCAN": 21.9, "PBEsol": 22.1, "LDA": 20.7, "HSE06": 21.0}, "static_permittivity's_principal_values": {"r²SCAN+rVV10": [17.0, 22.6, 24.2], "r²SCAN": [17.6, 22.9, 25.1], "PBEsol": [17.8, 23.2, 25.4], "LDA": [16.7, 21.8, 23.7], "HSE06": [17.3, 21.8, 23.9]}, "mean_optical_permittivity": {"r²SCAN+rVV10": 4.93, "r²SCAN": 4.87, "PBEsol": 5.33, "LDA": 5.34, "HSE06": 4.52}, "Hill_bulk_and_shear_moduli_GPa": {"r²SCAN+rVV10": [145, 85]}, "gap_eV": {"r²SCAN+rVV10": 4.01, "r²SCAN": 4.01, "PBEsol": 3.48, "LDA": 3.48, "HSE06": 5.17}, "lattice_constants_A": {"r²SCAN+rVV10": [5.295, 5.154, 5.264], "r²SCAN": [5.363, 5.185, 5.247], "PBEsol": [5.317, 5.158, 5.237], "LDA": [5.248, 5.113, 5.212], "HSE06": [5.362, 5.182, 5.216]}, "what_explains_them_in_r²SCAN+rVV10": {"angles_deg": [90.0, 90.0, 98.7], "volume_per_cation_site_A3": 35.51, "density_g_per_cm3": 6.164, "by_element": {"La": {"coordination": 6.7, "bond_A": 2.357, "bader_charge_e": 2.14, "mean_born_charge_e": 4.35, "shift_against_O_pm_per_MV_per_cm": 0.6}, "Zr": {"coordination": 6.7, "bond_A": 2.145, "bader_charge_e": 2.68, "mean_born_charge_e": 5.32, "shift_against_O_pm_per_MV_per_cm": 0.63}, "Ta": {"coordination": 6.5, "bond_A": 2.046, "bader_charge_e": 3.03, "mean_born_charge_e": 6.34, "shift_against_O_pm_per_MV_per_cm": 0.69}, "O": {"coordination": 3.3, "bond_A": 2.143, "bader_charge_e": -1.33, "mean_born_charge_e": -2.66}}, "largest_shear_stress_that_the_held_shape_leaves_GPa": 1.0, "effective_polar_frequency_per_cm": 331, "ions'_part_of_the_permittivity_33": {"linear": 17.5, "between fields of ±1 MV/cm": 17.5}}}}, "changes": {"from": "ZrO2, stress-free", "the polar phase's mean static permittivity": {"r²SCAN+rVV10": 1.9, "r²SCAN": 2.2, "PBEsol": 1.9, "LDA": 1.8, "HSE06": 2.1, "methods_agree_on_the_sign": "yes"}, "the polar phase's e33, in C/m²": {"r²SCAN+rVV10": -0.26, "r²SCAN": -0.24, "PBEsol": -0.2, "LDA": -0.22, "HSE06": -0.18, "methods_agree_on_the_sign": "yes"}, "the polar phase's d33 with its plane clamped, in pm/V": {"r²SCAN+rVV10": -1.14, "r²SCAN": -0.99, "PBEsol": -0.9, "LDA": -1.04, "HSE06": -0.74, "methods_agree_on_the_sign": "yes"}, "the tetragonal phase's mean static permittivity": {"r²SCAN+rVV10": -0.8, "r²SCAN": 9.1, "PBEsol": -1.7, "LDA": 5.0, "HSE06": -2.7, "methods_agree_on_the_sign": "no"}, "the monoclinic phase's mean static permittivity": {"r²SCAN+rVV10": 1.5, "r²SCAN": 1.8, "PBEsol": 1.5, "LDA": 1.2, "HSE06": 1.8, "methods_agree_on_the_sign": "yes"}}, "r²SCAN+rVV10_structure_of_the_polar_phase": {"cell_A": [[10.581, 0.0, 0.0], [0.0, 10.194, 0.0], [0.0, 0.0, 10.229]], "fractional_positions": {"La": "0.9934 0.9981 0.9971; 0.4930 0.5003 0.4992", "Zr": "0.9838 0.9918 0.4993; 0.0134 0.7541 0.7467; 0.0133 0.7567 0.2507; 0.9856 0.4908 0.0005; 0.9837 0.4918 0.5007; 0.0167 0.2595 0.7453; 0.0171 0.2613 0.2546; 0.7630 0.9909 0.7507; 0.7644 0.9896 0.2510; 0.7364 0.7584 0.0027; 0.7348 0.7635 0.5036; 0.7653 0.4912 0.2478; 0.7305 0.2586 0.0016; 0.7362 0.2530 0.4967; 0.4829 0.9912 0.9998; 0.4849 0.9924 0.5028; 0.5127 0.7606 0.7527; 0.5160 0.7620 0.2473; 0.4850 0.4925 0.0000; 0.5133 0.2567 0.7509; 0.2640 0.9886 0.7496; 0.2635 0.9907 0.2492; 0.2351 0.7519 0.9968; 0.2310 0.7603 0.4984; 0.2641 0.4883 0.7516; 0.2647 0.4922 0.2494; 0.2352 0.2602 0.0027; 0.2361 0.2576 0.5007", "Ta": "0.7669 0.4895 0.7523; 0.5140 0.2557 0.2495", "O": "0.8602 0.8457 0.8660; 0.8818 0.8571 0.6229; 0.8658 0.8576 0.3759; 0.8724 0.8447 0.1310; 0.9288 0.5809 0.8129; 0.8083 0.5871 0.5817; 0.9282 0.5912 0.3234; 0.8147 0.5864 0.0689; 0.8571 0.3595 0.8715; 0.8860 0.3591 0.6255; 0.8638 0.3586 0.3759; 0.8849 0.3577 0.1246; 0.9220 0.0978 0.7981; 0.8127 0.0880 0.5621; 0.9303 0.0933 0.3198; 0.8032 0.0975 0.0787; 0.6154 0.8863 0.8766; 0.6323 0.9088 0.6253; 0.6161 0.8927 0.3757; 0.6318 0.8959 0.1241; 0.6853 0.6431 0.8181; 0.5708 0.6865 0.5791; 0.6758 0.6497 0.3318; 0.5691 0.6594 0.0692; 0.6164 0.3968 0.8716; 0.6511 0.3846 0.6350; 0.6178 0.3763 0.3600; 0.6302 0.3911 0.1235; 0.6737 0.1528 0.8309; 0.5630 0.1650 0.5684; 0.6734 0.1548 0.3172; 0.5562 0.1635 0.0796; 0.3659 0.8563 0.8760; 0.3835 0.8594 0.6270; 0.3651 0.8615 0.3750; 0.3878 0.8563 0.1230; 0.4331 0.5913 0.8191; 0.3036 0.5999 0.5807; 0.4243 0.5980 0.2986; 0.3146 0.5837 0.0621; 0.3674 0.3568 0.8779; 0.3745 0.3458 0.6312; 0.3667 0.3452 0.3641; 0.3890 0.3515 0.1272; 0.4295 0.0903 0.8208; 0.3156 0.0876 0.5675; 0.4359 0.0981 0.3147; 0.3124 0.0866 0.0685; 0.1255 0.8782 0.8626; 0.1311 0.8937 0.6208; 0.1119 0.8942 0.3727; 0.1453 0.8783 0.1311; 0.1738 0.6465 0.8247; 0.0577 0.6624 0.5670; 0.1783 0.6562 0.3237; 0.0609 0.6598 0.0682; 0.1137 0.3871 0.8761; 0.1323 0.3953 0.6247; 0.1169 0.3941 0.3776; 0.1355 0.4048 0.1250; 0.1750 0.1498 0.8299; 0.0675 0.1608 0.5691; 0.1825 0.1556 0.3240; 0.0746 0.1797 0.0844"}}, "run_times": ["one phase's search with PET-MAD, and its r²SCAN+rVV10 relaxations in our DFT code, 6 runs (96 atoms): 161 to 600 s each on 8 vCPUs (AMD EPYC).", "r²SCAN+rVV10 relaxations and responses to fields and strains, for 3 phases, in our DFT code (96 atoms): 4,080 s on 16 vCPUs (Intel Xeon).", "the phases relaxed again in r²SCAN, in our DFT code, with steps from PET-MAD (96 atoms): 222 s on 8 vCPUs (AMD EPYC).", "r²SCAN relaxations and responses to fields and strains, for 3 phases, in our DFT code (96 atoms): 1,883 s on 16 vCPUs (AMD EPYC).", "the phases relaxed again in PBEsol, in our DFT code, with steps from PET-MAD (96 atoms): 140 s on 8 vCPUs (AMD EPYC).", "PBEsol relaxations and responses to fields and strains, for 3 phases, in our DFT code (96 atoms): 1,382 s on 16 vCPUs (AMD EPYC).", "the phases relaxed again in LDA, in our DFT code, with steps from PET-MAD (96 atoms): 200 s on 8 vCPUs (AMD EPYC).", "LDA relaxations and responses to fields and strains, for 3 phases, in our DFT code (96 atoms): 914 s on 16 vCPUs (AMD EPYC).", "HSE06 relaxations and responses to fields and strains, for 3 phases, in our DFT code (96 atoms): 398 s on one H200."]}